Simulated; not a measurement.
{"formula": "CaBr2·6H2O", "space_group": "P321", "property": "electronic permittivity and Born charges", "method": {"name": "HSE06 perturbation theory, with the ions held, on the structure from r²SCAN+rVV10", "program": "dft", "known_error": "In our tests of HSE06 on 19 crystals without moments, the electronic permittivity was typically 2% from the measured one, and at worst 35% too low, but no tested crystal was molecular or hydrogen-bonded."}, "notes": ["The indices and the reflectance, at normal incidence, hold well below the gap and above the vibrations, and the polarisability is by Clausius and Mossotti's relation. A single permittivity is a mean over directions, and the single index and the reflectance follow from the mean electronic permittivity. The principal indices are listed lowest first, and the birefringence is their spread.", "Tensors have x along a and y in the plane of a and b, and a Born tensor is that of the atom at its site's listed position, with a row for each direction of the field. An element's sites are numbered in the structure's order.", "The structure's stability wasn't tested in HSE06.", "The remaining notes are on the crystal's structure and ground state.", "The gap in r²SCAN+rVV10 is typically 20 to 30% too narrow, by our tests."], "structure": {"cell": {"a": 8.053, "c": 3.903}, "sites": [["Ca", "1a", 0, 0, 0], ["O", "3e", 0.3015, 0, 0], ["O", "3f", 0.7952, 0, 0.5], ["H", "6g", 0.0968, 0.4229, 0.0984], ["H", "6g", 0.1097, 0.7759, 0.5286], ["Br", "2d", "1/3", "2/3", 0.4447]], "relaxed_in": "r²SCAN+rVV10", "starting_structure": "a measured one from the Crystallography Open Database"}, "values": {"electronic_permittivity": 2.52, "refractive_index": 1.59, "principal_refractive_indices": [1.555, 1.602, 1.602], "birefringence": 0.047, "reflectance_below_the_gap": 0.051, "electronic_polarisability_Å3_per_formula_unit": 17.6, "electronic_permittivity_tensor": [[2.57, 0, 0], [0, 2.57, 0], [0, 0, 2.42]], "born_charges_e": [{"site": "Ca", "mean": 2.47, "tensor": [[2.52, 0, 0], [0, 2.52, 0], [0, 0, 2.38]]}, {"site": "O1", "mean": -1.15, "tensor": [[-0.99, 0, 0], [0, -1.35, 0.19], [0, 0.2, -1.11]]}, {"site": "O2", "mean": -1.13, "tensor": [[-1.14, 0, 0], [0, -1.31, 0.01], [0, -0.07, -0.95]]}, {"site": "H1", "mean": 0.56, "tensor": [[0.4, 0.33, 0.13], [0.32, 0.66, 0.26], [0.11, 0.26, 0.6]]}, {"site": "H2", "mean": 0.56, "tensor": [[0.99, -0.09, -0.04], [-0.11, 0.34, 0.04], [-0.1, 0.06, 0.35]]}, {"site": "Br", "mean": -1.16, "tensor": [[-1.26, 0.02, 0], [-0.02, -1.26, 0], [0, 0, -0.96]]}]}, "ground_state": {"method": "r²SCAN+rVV10", "program": "dft", "energy_above_hull_meV_per_atom": 0, "magnetic_order": "none"}, "notes_on_the_results": {"notes": ["The remaining notes are on the crystal's structure and ground state.", "Its volume ends 5% smaller than in the measured structure from which it began. The calculation leaves out thermal and zero-point expansion."]}, "run_times": {"this_property": ["HSE06 single point (21 atoms, 16 k-points): 12 s on 16 vCPUs (AMD EPYC).", "HSE06 DFPT permittivity and Born charges with their ground state (21 atoms, 16 k-points, further k-points of its own for the field's response): 56 s on 16 vCPUs (AMD EPYC).", "Together these used 18 vCPU-minutes."]}}